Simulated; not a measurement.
{"formula": "Ba2SnTe3", "space_group": "C2/c", "property": "large polarons", "method": {"name": "r²SCAN+rVV10, by Fröhlich's model and Feynman's solution of it, from the band masses, the Born charges and the vibrations at Γ, with the response to a field in r²SCAN", "program": "dft", "known_error": "In our tests on six simple semiconductors and halides, the electrons' coupling lay within 20% of the value that follows from measurements in five (listed by Devreese, arXiv:cond-mat/0004497) and was half of it in CuCl (whose measured phonon we took from memory), and holes, edges of d or f bands and compounds of Pb, Bi or Po weren't tested."}, "notes": ["Spin–orbit coupling is left out. Where an edge is made of the levels of Sn or Te, other than s levels, it can change that carrier's mass severalfold, and the other values change with the mass.", "Masses are in electron masses, at the polar phonons' energy from each band edge, and α is the Fröhlich coupling. The model leaves out short-range forces, which can trap a carrier whatever its α.", "Here k is in the reciprocal vectors of the cell that is given.", "The remaining notes are on the crystal's structure and ground state.", "The gap in r²SCAN+rVV10 is typically 20 to 30% too narrow, by our tests."], "caution": "Some of these results are doubtful; see the notes after them.", "structure": {"cell": {"a": 15.257, "b": 6.917, "c": 9.625, "beta": 108.39}, "sites": [["Ba", "8f", 0.1691, 0.0009, 0.0845], ["Sn", "4e", 0, 0.474, 0.25], ["Te", "4e", 0, 0.0443, 0.25], ["Te", "8f", 0.155, 0.4994, 0.5776]], "relaxed_in": "r²SCAN+rVV10", "starting_structure": "a calculated one from the Alexandria database"}, "values": {"electron_frohlich_coupling": null, "electron_polaron_binding_meV": null, "electron_polaron_mass_m_e": null, "hole_frohlich_coupling": null, "hole_polaron_binding_meV": null, "hole_polaron_mass_m_e": null, "mean_longitudinal_polar_phonon_meV": null}, "ground_state": {"method": "r²SCAN+rVV10", "program": "dft", "energy_above_hull_meV_per_atom": 51, "magnetic_order": "none"}, "notes_on_the_results": {"notes": ["A polar vibration is so soft that the coupling depends on small errors in the forces. The lowest polar one lies at 7 cm⁻¹, and its kinetic energy is 81% Sn and 11% Te. Adding (2.5 meV)² to the square of each vibration's energy changes the coupling by more than our limit of 8%.", "ε∞ is 7.69 and ε₀ is too large to be sure of, and 1/ε∞ − 1/ε₀, as a mean over directions, is 0.118. The longitudinal polar modes that screen most lie between 2 and 18 meV. One mean stands for them only roughly. Of all this, only ε∞ counts as a value.", "Electrons, at the zone-boundary point k = (0.5, 0.5, 0): the conductivity mass is 0.28, and α uses ⟨√m⟩² = 0.49. Summed over the polar modes, α is 3.52, and with a mean phonon of 9 meV the length √(ħ/2mω) is 29.1 Å. The polaron is bound by 33.7 meV, and its mass is 1.7. With the band's anisotropy, the coupling is taken to add to the polaron's mass as α = 5.85 would in a round band. By direction and band, the masses run from about 0.10 to 3.1 or more, so one mass stands for them only roughly. The polaron's mass is unsure, since at so strong a coupling it rises steeply with any error in α, and the carrier may trap itself. None of these numbers for the electrons counts as a value, since they rest on that soft vibration, and since in r²SCAN+rVV10 another valley at the zone-boundary point k = (1, 0, 0), or a flat stretch of the band, lies within 0.05 eV of their edge, and the model leaves that out.", "Holes, at the zone-boundary point k = (0.5, 0.5, −0.5): the conductivity mass is 1.1, and α uses ⟨√m⟩² = 1.5. Summed over the polar modes, α is 6.16, and with a mean phonon of 9 meV the length √(ħ/2mω) is 16.8 Å. The polaron is bound by 62.5 meV, and its mass is 78. With the band's anisotropy, the coupling is taken to add to the polaron's mass as α = 9.15 would in a round band. By direction and band, the masses run from about 0.47 to 5.4 or more, so one mass stands for them only roughly. The polaron's binding and mass are unsure, since so strongly coupled a carrier may well trap itself and hop, which a large polaron's model doesn't describe. None of these numbers for the holes counts as a value, since they rest on that soft vibration, and since in r²SCAN+rVV10 another valley at a point near k = (0.23, 0, −0.44), or a flat stretch of the band, lies within 0.05 eV of their edge, and the model leaves that out.", "The lowest vibration at Γ, at 7 cm⁻¹, is too near zero to tell whether the crystal would distort."]}, "run_times": {"this_property": ["r²SCAN+rVV10 finite-difference Γ-point phonons with their ground state (12 atoms, 36 k-points): 8.2 min on 4 vCPUs (Intel Xeon 6975P-C).", "r²SCAN DFPT permittivity and Born charges with their ground state (12 atoms, 36 k-points, further k-points of its own for the field's response): 8 s on one H100 GPU.", "r²SCAN+rVV10 single point with band energies, 4 runs (12 atoms, 30 k-points): from 10 s (bands at 28 k-points) to 61 s (bands at 189 k-points) on 16 vCPUs (Intel Xeon), summing to 2.4 min.", "r²SCAN+rVV10 single point with band energies, 4 runs (12 atoms, 30 k-points): from 20 s (bands at 5 k-points) to 32 s (bands at 10 k-points) on 4 vCPUs (Intel Xeon), summing to 1.8 min.", "Together these used 79 vCPU-minutes and 8 s of an H100."]}}